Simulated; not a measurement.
{"formula": "LaCrF6", "space_group": "Fm-3m", "property": "band gap", "method": {"name": "HSE06, without phonons or spin–orbit coupling", "program": "dft", "known_error": "In our tests on 44 magnetic insulators of 3d metals, HSE06 missed the measured gap, mostly an edge of absorption, by 0.7 eV on average, and was usually too wide."}, "notes": ["Whether the gap is direct is judged in the zone of the magnetic cell, which is twice as large as the crystal's primitive cell and folds its bands.", "Excitations within a partly filled d shell can absorb light far below this gap.", "The remaining notes are on the crystal's structure and ground state.", "r²SCAN+U can choose the wrong magnetic order, or give one to a crystal that really has none."], "structure": {"cell": {"a": 8.477}, "sites": [["La", "4a", 0, 0, 0], ["Cr", "4b", 0.5, 0.5, 0.5], ["F", "24e", 0.2747, 0, 0]], "relaxed_in": "r²SCAN+U (U = 1 eV on Cr)", "starting_structure": "a calculated one from the Alexandria database"}, "values": {"band_gap_eV": 6.01, "gap_type": "direct", "least_direct_gap_eV": 6.01, "sizes_of_the_largest_moments_within_atomic_spheres_μB": {"Cr": 2.43}}, "ground_state": {"method": "r²SCAN+U", "program": "dft", "energy_above_hull_meV_per_atom": 85, "band_gap_eV": 4.2, "magnetic_order": "antiferromagnetic"}, "run_times": {"this_property": ["HSE06 single point with band energies (16 atoms, 25 k-points, bands at 5 k-points, spin-polarised): 37 s on 16 vCPUs (AMD EPYC)."]}}